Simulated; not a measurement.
{"formula": "SrAl4S7", "space_group": "Pmn2_1", "property": "spontaneous polarisation and its reversal", "method": {"name": "r²SCAN, by the Berry phase along a path from a relaxed non-polar structure, at 0 K", "program": "The DFT code, with our own scripts for that structure, the path, the branch and the barrier", "known_error": "In our tests on 22 ferroelectric phases, the polarisation at 0 K was typically 28% from the one measured at finite temperature and usually too high, by half or more in all five with barriers under 5 meV per atom. At worst it was 6.6 times the measured one in SrBi₂Ta₂O₉ and 3.5 times in Sn₂P₂S₆, or 1.9 and 2.3 times other published values, which we took up only after seeing those misses. No measurement tests the barrier or the field."}, "notes": ["The polarisation is the change from the reference, a non-polar structure halfway to the reversed crystal, on the one branch that the Berry phase follows over 11 points of a path from there to the crystal, which are interpolated and not relaxed. It is the charge that this route carries, and one that moves other atoms, or turns whole molecules, can give another size or the opposite sign.", "The reference was relaxed with its symmetry held, and is given with its own axes, origin and order of sites.", "The shifts of the crystal's sites run from the reference to the crystal, and are measured from the mean of the S atoms.", "The reference is the top of the path. Another route could be easier.", "Of three far references that were found, DFT was given only the two that a learned potential, PET-OMat, chose after relaxing each itself. No value here is the potential's.", "References were sought only in the crystal's primitive cell. An antipolar order that needs a larger cell wasn't tried, and could lie far lower, even below the crystal.", "The remaining notes are on the crystal's structure and ground state.", "The gap in r²SCAN is typically 20 to 30% too narrow, by our tests."], "caution": "Some of these results are doubtful; see the notes after them.", "structure": {"cell": {"a": 14.989, "b": 6.253, "c": 5.93}, "sites": [["Sr", "2a", 0, 0.1087, 0], ["Al", "4b", 0.1196, 0.662, 0.3215], ["Al", "4b", 0.248, 0.1774, 0.3348], ["S", "2a", 0, 0.8427, 0.4415], ["S", "4b", 0.1164, 0.3177, 0.4188], ["S", "4b", 0.1196, 0.7047, 0.9458], ["S", "4b", 0.248, 0.826, 0.4465]], "relaxed_in": "r²SCAN", "starting_structure": "a calculated one from the Alexandria database"}, "values": {"spontaneous_polarisation_μC_per_cm2": 39.8, "switching_barrier_upper_bound_meV_per_atom": 66.9, "polar_well_depth_upper_bound_meV_per_atom": 66.9, "ideal_switching_field_upper_bound_MV_per_cm": 38.3, "its_components_along_the_axes_μC_per_cm2": {"c": -39.8}, "quanta_between_branches_μC_per_cm2": {"c": 17.1}, "shifts_along_the_polarisation_Å": {"Sr": -0.37, "Al1": 0.69, "Al2": 0.61, "S1": -0.02, "S2": 0.11, "S3": -0.05, "S4": -0.05}, "reference_band_gap_eV": 3.04, "reference_energy_above_the_crystal_meV_per_atom": 66.9, "reference_structure": {"space_group": "Pmmn", "origin_choice": 2, "cell": {"a": 4.957, "b": 16.258, "c": 6.41}, "sites": [["Sr", "2a", 0.25, 0.25, 0.1002], ["Al", "4e", 0.25, 0.5145, 0.8209], ["Al", "4e", 0.25, 0.6321, 0.3493], ["S", "2b", 0.25, 0.75, 0.1651], ["S", "4e", 0.25, 0.1141, 0.697], ["S", "4e", 0.25, 0.5054, 0.1801], ["S", "4e", 0.25, 0.6441, 0.7007]]}}, "ground_state": {"method": "r²SCAN", "program": "dft", "energy_above_hull_meV_per_atom": 42, "magnetic_order": "none"}, "notes_on_the_results": {"notes": ["The ideal field comes from the path's steepest slope of the energy against the polarisation, with the whole crystal turning over at once. That is 3.3 times the path's mean slope, against 1.5 in a simple double well. Much of it may therefore arise because the points between the ends aren't relaxed. Real crystals switch at far lower fields, by moving the walls between domains, if they don't break down first.", "The path has a gap at every point that was calculated.", "The search went on to far references, which take a large shear, or a shift of over 1.2 Å for some atom or 0.56 Å as a root mean square. Their paths' values are printed only for comparison, since a real crystal may well not switch by so long a route.", "A far one, in space group I4/mmm, lies 195 meV per atom above the crystal. Its unrelaxed path's barrier is 205 meV per atom, and it carries 39.8 μC/cm².", "A far one, in space group P2/c, lies 223 meV per atom above the crystal. Its unrelaxed path's barrier is 414 meV per atom, and it carries 14.1 μC/cm²."]}, "run_times": {"this_property": ["r²SCAN relaxation, 7 runs (24 atoms): from 7 s (18 k-points, 2 steps) to 18 s (18 k-points, 11 steps) on 16 vCPUs (AMD EPYC), summing to 79 s.", "r²SCAN single point, 2 runs (24 atoms): 10 s (80 k-points) and 15 s (84 k-points) on 16 vCPUs (AMD EPYC).", "r²SCAN single point (12 atoms, 243 k-points): 12 s on 4 vCPUs (AMD EPYC).", "r²SCAN single point with band energies, 4 runs (24 atoms, 18 k-points): from 7 s (bands at 10 k-points) to 13 s (bands at 48 k-points) on 16 vCPUs (AMD EPYC), summing to 38 s.", "r²SCAN single point with band energies, 2 runs (12 atoms, 75 k-points): 8 s (bands at 21 k-points) and 11 s (bands at 51 k-points) on 4 vCPUs (AMD EPYC).", "r²SCAN single point with Berry-phase polarisation, 22 runs (24 atoms): from 16 s to 44 s (both of those: 72 k-points) on 4 vCPUs (AMD EPYC), summing to 11 min.", "r²SCAN single point with Berry-phase polarisation, 13 runs (24 atoms): from 11 s to 20 s (both of those: 60 k-points) on 16 vCPUs (AMD EPYC), summing to 3.1 min.", "The learned potential PET-OMat, screening of polarisation-switching paths (24 atoms, 3 paths): 25 s on 4 vCPUs (AMD EPYC).", "Together these used 2.3 vCPU-hours."]}}